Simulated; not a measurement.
{"formula": "CsRbMgPb", "space_group": "P2_1/m", "property": "spin–orbit splittings at the band edges", "method": {"name": "r²SCAN with spin–orbit coupling", "program": "dft", "known_error": "In our tests on 11 semiconductors with no atom heavier than tellurium, r²SCAN's split-off energies were typically 5% under the measured ones (in Carrier and Wei, arXiv:cond-mat/0403409), while its gaps are usually too narrow, and its spin splittings have had only one test against measurement (Sakano et al., arXiv:1205.3005)."}, "notes": ["The bands, and so the gap, were made self-consistent with spin–orbit coupling, with no atom moved.", "The crystal has an inversion, which with time reversal keeps every level twofold, so no band's spins are split.", "Coordinates of k are in the reciprocal axes of the conventional cell.", "The remaining notes are on the crystal's structure and ground state.", "The ground state's two gaps alone don't show whether spin–orbit coupling has inverted the bands.", "Without spin–orbit coupling, the gap in r²SCAN of a compound of Pb, Bi or Po can be far wider than the real one, as it is in PbTe and Bi₂Te₃."], "caution": "Some of these results are doubtful; see the notes after them.", "structure": {"cell": {"a": 7.33, "b": 6.837, "c": 7.726, "beta": 105.79}, "sites": [["Cs", "2e", 0.4561, 0.25, 0.808], ["Rb", "2e", 0.8034, 0.25, 0.4794], ["Mg", "2a", 0, 0, 0], ["Pb", "2e", 0.2335, 0.25, 0.2603]], "relaxed_in": "r²SCAN", "starting_structure": "a calculated one from the Open Quantum Materials Database"}, "values": {"r²SCAN_gap_without_the_coupling_eV": 0.31, "r²SCAN_gap_with_the_coupling_eV": 0.22, "valence_top_at": "near k = (0.17, 0.33, 0.25)", "conduction_bottom_at": "Γ", "valence_spin_splitting_meV": 0, "valence_spin_splitting_coefficient_α_eV_Å": 0, "conduction_spin_splitting_meV": 0, "conduction_spin_splitting_coefficient_α_eV_Å": 0}, "ground_state": {"method": "r²SCAN", "program": "dft", "energy_above_hull_meV_per_atom": 1, "magnetic_order": "none"}, "notes_on_the_results": {"notes": ["In so narrow a gap the coupling may have inverted the bands, which this calculation doesn't check.", "Without the coupling, neither edge is a threefold level that lies clear of the other bands, so no split-off energy is given."]}, "run_times": {"this_property": ["r²SCAN+SOC single point with band energies (8 atoms, 40 k-points, with a search for the band edges over many further k-points): 13 s on 16 vCPUs (AMD EPYC)."]}}